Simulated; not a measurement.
{"formula": "In2UBr6", "space_group": "P2_1/c", "property": "band gap", "method": {"name": "HSE06, without phonons or spin–orbit coupling", "program": "dft", "known_error": "We have no test on such magnets, and in our tests on four magnetic dioxides of actinides HSE06 missed the measured gap by 0.3 eV on average."}, "notes": ["The least direct gap is taken within one spin.", "Spin–orbit coupling, which is left out, splits the 5f bands of uranium, and may change this gap markedly.", "Coordinates of k are in the reciprocal axes of the conventional cell.", "The remaining notes are on the crystal's structure and ground state.", "The ground state's moments on uranium are the spins alone, without the orbital moments that spin–orbit coupling brings. The real moments on uranium, and their order, may be quite different, or they may vanish.", "r²SCAN+U can choose the wrong magnetic order, or give one to a crystal that really has none."], "caution": "The crystal's structure or ground state is in some doubt; see the notes after the results.", "values": {"band_gap_eV": 2.49, "gap_type": "indirect", "valence_top_at": "zone-boundary point k = (0, 0.5, 0)", "conduction_bottom_at": "zone-boundary point k = (0.5, 0.5, 0)", "least_direct_gap_eV": 2.52, "least_direct_gap_at": "zone-boundary point k = (0, 0.5, 0)", "band_gap_with_spin_orbit_eV": null, "sizes_of_the_largest_moments_within_atomic_spheres_μB": {"U": 1.93}}, "structure": {"cell": {"a": 7.555, "b": 8.494, "c": 12.632, "beta": 124.08}, "sites": [["In", "4e", 0.2881, 0.0991, 0.7662], ["U", "2a", 0, 0, 0], ["Br", "4e", 0.1415, 0.0309, 0.2558], ["Br", "4e", 0.2302, 0.7222, 0.057], ["Br", "4e", 0.357, 0.1672, 0.0427]], "relaxed_in": "r²SCAN+U (U = 1 eV on uranium)", "starting_structure": "a calculated one from the Open Quantum Materials Database"}, "ground_state": {"method": "r²SCAN+U", "program": "dft", "energy_above_hull_meV_per_atom": 40, "band_gap_eV": 1.65, "band_gap_with_spin_orbit_eV": 1.46, "magnetic_order": "ferromagnetic", "kind_of_order_is_decided_in_this_method": false}, "notes_on_the_results": {"notes": ["Both edges belong to the majority spin.", "HSE06 was started in more than one way, since it can stay in whichever state of an open shell it begins with.", "The run that is given began from a filling of the orbitals that a search in PBEsol+U had found, with a U on the d or f orbitals in its semilocal first stage alone.", "It ends 0.4 meV per atom below the state that HSE06 reaches from r²SCAN+U's moments alone, on the same structure.", "Another state of the electrons lies only 0.4 meV per atom above this one in HSE06, and has a gap of about 2.7 eV, so the result hangs on a very small difference in energy.", "HSE06 with spin–orbit coupling isn't set up here for magnets. The change that the coupling makes in r²SCAN+U would leave a gap of 2.30 eV, but what it does to this partly filled shell there needn't hold in HSE06.", "The remaining notes are on the crystal's structure and ground state.", "The magnetic order is undecided, since the lowest states are too close to rank with confidence. The spins lie 7.6 Å or more apart and hardly couple, so they would be paramagnetic at all but the lowest temperatures."]}, "run_times": {"this_property": ["HSE06 single point with band energies, 2 runs (18 atoms, 12 k-points, bands at 8 k-points, spin-polarised): 13 to 14 min each on 32 vCPUs (Intel Xeon).", "PBEsol+U single point, 2 runs (18 atoms, 4 k-points, spin-polarised): 24 s to 7.0 min each on 4 vCPUs (Intel Xeon).", "PBEsol+U search for the lowest filling of the orbitals (18 atoms, 4 k-points, spin-polarised, light settings): 7.4 min on 4 vCPUs (Intel Xeon).", "Together these used 16 vCPU-hours."]}}